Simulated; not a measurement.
{"material": "amorphous Nb₂O₅ on monolayer WS₂", "family": "amorphous insulators on monolayer channels", "design": {"channel": "WS2", "host": "Nb", "guest": null, "share": 0.4, "nitrogen": 0}, "what": "band alignment of amorphous Nb₂O₅ and monolayer WS₂, as the mean of 16 stacks", "method": "A stack is periodic, with one perfect trigonal prismatic sheet of 12 formula units between the two faces of a film of the insulator. The film was melted and quenched alone by the learned potential PET-MAD, with every mass set to 25 u, and four hydrogens on each face, which extra anions balance (two H₂O in an oxide). Restraints kept it within 21 Å, the anions apart, and each hydrogen on an anion near its face. That potential, with D3's dispersion, laid the sheet on the film and set the stack's height. Then r²SCAN+rVV10 relaxed its atoms for up to about eight steps at Γ, and r²SCAN at one other k-point lined up the sheet and the film's middle by the potentials at their atoms. The insulator's edges are medians over 6 cells of the glass alone, which PET-MAD quenched and r²SCAN relaxed. They are from PBE0 with 1/ε∞ of exact exchange, in one snapshot of PET-MAD's zero-point and 300 K vibrations. The sheet is cut from the 2H crystal, as r²SCAN+rVV10 relaxes that. Its edges are the free sheet's in HSE06, each moved as spin–orbit coupling moves r²SCAN's. The code is our DFT code, but for the crystal, the spin–orbit shifts and the glass's ε∞, which are VASP's. VASP is version 6.6.1, in our patched build r9 for the channel, and our patched build r10 for the permittivity. Stacks and cells of the glass are tested by their structures, with limits of our own, and those that fail are left out of the means. A stack fails if its film flew apart in the melt, if its film is polarised, if it holds a molecule of N₂, or if it partly crystallised. A cell of the glass fails for either of the last two reasons, and also counts as partly crystallised if neighbouring cations' bond-order vectors q₆ overlap by over 0.5 on average. One with a bond between two anions is also run in r²SCAN on 2×2×2 k-points, and fails unless it has a gap of at least 0.5 eV there. Any that fail several tests are counted under only one. The method's own check against measurements was made without these tests. A film counts as polarised if its ions' formal charges, such as −2 for O, add up to a dipole of over 15 e Å, or if its potential varies by over 1 eV with depth. That potential is r²SCAN's at the atoms, less the bulk glass's, averaged over each of six layers 3 Å deep, and without the part that the two surfaces share in the median of this design's films. In 3 of the 6 cells of the glass that count, the conduction edge passes over a different number of empty levels in the snapshot than at rest, so its shift with the vibrations is partly a change of level. PET-MAD gives forces in two ways, as the gradient of its energy and by a quicker direct prediction, which needn't agree with it. The glass alone was quenched with the gradient. The stacks, and the glasses in the method's own check against measurements, were quenched with the direct forces. The optical permittivity is from r²SCAN in VASP.", "check_against_measurements": {"summary": "This method failed its check, against 20 barriers for holes by photoemission on MoS₂ and WS₂ of one or more layers. A change of insulator was 1.31 eV off (root mean square), where 0.5 was allowed and predicting no change gives 1.28. The values were 1.0 eV off, and the worst, one each of TiO₂ and ZnO, 2.5 eV. Three changes of channel on silica were 0.95 eV off, against 0.57. Six conduction edges by internal photoemission were from 0.4 eV too low to 1.4 eV too high. These figures are from before hydrogen was tethered to the anions in the melt. The channel's gap, which the barrier for electrons subtracts, is unchecked, as are the density, the permittivity and the bonds.", "properties": {}}, "caveats": ["A stack has a gap if r²SCAN gives it over 0.3 eV at its one k-point. The others are averaged in, and the mean is unsound if they are the majority.", "By our own rule, a cell is partly crystallised if its cations' strongest Bragg peak is over half a perfect crystal's. Glassy ones have 0.15 to 0.4 of it, and some lie between.", "The hybrid's gaps of these glasses can miss those of real films by about 2 eV either way. Silica's is 9.9 eV against a measured 8.9 (Afanas'ev and Stesmans, 2000).", "The quick quench leaves defects in some films, such as molecules of water, or silicon with under four anions."], "caution": "Some of these results are doubtful; see the notes after them.", "percent_of_stacks_with_a_gap": 100.0, "channel_gap_ev": 2.09, "values": {"electron_barrier_ev": -0.134, "hole_barrier_ev": 3.005, "insulator_gap_ev": 4.961, "density_g_cm3": 3.874, "optical_permittivity": 4.144}, "standard_errors_of_sampling": {"electron_barrier_ev": 0.088, "hole_barrier_ev": 0.084, "insulator_gap_ev": 0.078, "density_g_cm3": 0.052, "optical_permittivity": 0.036}, "standard_deviation_between_stacks_ev": 0.293, "with_the_glass_edges_from": {"r2scan": {"electron_barrier_ev": -0.789, "hole_barrier_ev": 2.161}, "hse06": {"electron_barrier_ev": -0.472, "hole_barrier_ev": 2.846}, "dielectric_dependent_pbe0_at_rest": {"electron_barrier_ev": -0.122, "hole_barrier_ev": 3.184}}, "tests_of_the_structures": {"stacks": {"calculated": 16, "passed": 16}, "cells_of_the_glass": {"calculated": 6, "passed": 6}}, "estimate_for_four_sheets": {"how": "No such stack was calculated. Four free sheets' edges are placed by the potentials at their outermost sheet's atoms, in the monolayer's line-up. They are from a 6×6 k-mesh, which can widen the gap by about 0.1 eV.", "electron_barrier_ev": -0.099, "hole_barrier_ev": 3.386, "channel_gap_ev": 1.674}, "definitions": "The barrier for holes is the channel's valence edge less the insulator's, and that for electrons is the insulator's conduction edge less the channel's. By our own rule, the glass's valence edge passes over one filled level for every 20 anions, which in oxides usually puts it 0.2 to 0.7 eV under the highest, and with nitrogen can put it further. Its conduction edge passes over up to as many empty levels that are spread over fewer than ten atoms.", "notes_on_the_results": {"caveats": ["The barriers rest on the dipoles of the film's faces, which the potential and the assumed amount of hydrogen set, and the standard errors leave that out. The potential feels no long-range field, and nothing keeps a film unpolarised. So a stack's barriers are for the film's middle, between faces whose own can differ by up to 1 eV in the stacks that count. An insulator that is grown on a sheet may meet it quite differently, and its screening of the sheet's gap isn't included."]}, "run_times": ["r²SCAN and HSE06 on the channel in our DFT code, 2 runs (3 to 12 atoms): 22 to 28 s each on 16 vCPUs (AMD EPYC, Intel Xeon).", "melt and quench of the film with PET-MAD, 16 runs (124 atoms): 790 to 2,065 s each on 4 vCPUs (AMD EPYC, Intel Xeon).", "relaxation of the sheet on the film with PET-MAD and D3, 16 runs (160 atoms): 249 to 810 s each on 4 vCPUs (AMD EPYC, Intel Xeon).", "r²SCAN+rVV10 relaxation of the stack in our DFT code, 16 runs (160 atoms): 60 to 149 s each on 16 vCPUs (AMD EPYC, Intel Xeon).", "melt, quench and vibrations of the glass with PET-MAD, on its energy's gradient, 6 runs (98 atoms): 4,310 to 4,607 s each on 4 vCPUs (AMD EPYC).", "r²SCAN relaxation of the glass in our DFT code, 6 runs (98 atoms): 197 to 496 s each on 16 vCPUs (AMD EPYC, Intel Xeon).", "levels of the glass in our DFT code, once with HSE06 and twice with dielectric-dependent PBE0, 6 runs (98 atoms): 250 to 551 s each on 16 vCPUs (AMD EPYC, Intel Xeon)."]}